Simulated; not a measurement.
{"formula": "K2Pd2NpS4", "space_group": "C2/m", "property": "band gap", "method": {"name": "HSE06, without phonons or spin–orbit coupling", "program": "dft", "known_error": "In our tests HSE06 left no gap in two magnets that are measured to have one of about 1 eV or more."}, "notes": ["The calculation keeps the crystal's symmetry, so it could miss a gap that needs orbitals or charges to order, or atoms to pair.", "The remaining notes are on the crystal's structure and ground state.", "A partly filled 5f shell has several states in r²SCAN, and a calculation can end in one that is up to 0.1 eV per atom above the lowest, with another gap and another ranking of the magnetic orders. In our tests, r²SCAN's volumes for metals with moments on uranium, plutonium or americium ran from 6% too small to 15% too large.", "The ground state's moments on neptunium are the spins alone, without the orbital moments that spin–orbit coupling brings. The real moments on neptunium, and their order, may be quite different, and in many such metals they vanish.", "DFT can miss strong correlation in the 5f bands of neptunium, so the real states at the Fermi level may be quite different.", "r²SCAN can give a metal moments that are too large, or that the real one lacks, and can choose the wrong order."], "structure": {"cell": {"a": 14.73, "b": 4.046, "c": 7.523, "beta": 109.64}, "sites": [["K", "4i", 0.1311, 0, 0.5682], ["Pd", "4i", 0.309, 0, 0.9844], ["Np", "2a", 0, 0, 0], ["S", "4i", 0.1948, 0, 0.1773], ["S", "4i", 0.4852, 0, 0.2336]], "relaxed_in": "r²SCAN", "starting_structure": "a calculated one from the Alexandria database"}, "values": {"band_gap_eV": 0.0}, "ground_state": {"method": "r²SCAN", "program": "dft", "energy_above_hull_meV_per_atom": 70, "band_gap_eV": 0.0, "band_gap_with_spin_orbit_eV": 0.0, "magnetic_order": "antiferromagnetic"}, "run_times": {"this_property": ["HSE06 single point with band energies, 3 runs (18 atoms, 48 k-points, bands at 5 k-points, spin-polarised): 3.6 to 8.6 h each on 32 vCPUs (Intel Xeon), summing to 17 h.", "PBEsol+U single point, 3 runs (18 atoms, 12 k-points, spin-polarised): 16 to 56 s each on 4 vCPUs (Intel Xeon), summing to 1.7 min.", "PBEsol+U search for the lowest filling of the orbitals (18 atoms, 12 k-points, spin-polarised, light settings): 2.2 min on 4 vCPUs (Intel Xeon).", "HSE06 single point with band energies, with its SCF unconverged, 2 runs (18 atoms, 48 k-points, bands at 5 k-points, spin-polarised): 5.1 to 8.7 min each on 32 vCPUs (Intel Xeon).", "Together these used 539 vCPU-hours."]}}